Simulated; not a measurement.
{"formula": "Ga4As3P", "space_group": "P-43m", "property": "core-level shift in X-ray photoemission", "of": {"line": "Ga 2p", "reference": "gallium, in space group 64"}, "method": {"name": "r²SCAN without spin–orbit coupling, with a core electron taken out of one atom in a supercell of 32 atoms, and the valence electrons relaxed (ΔSCF). Our own script subtracts the reference crystal's result", "program": "VASP 6.6.1, with our DFT code and pydefect 0.10.1 for a charged supercell's images", "known_error": "In our tests on 31 lines of mostly covalent crystals with a gap and no oxygen or halogen, it missed the measured shifts by 0.3 eV on average, usually too high, and by about 0.9 in diamond, AlN and ZnS, while in ionic oxides most shifts were about 1 eV too high."}, "notes": ["The hole leaves the supercell charged. The screening part includes a correction of +0.21 eV for its periodic images, with the electrons' permittivity of 10.9 that our DFT code gives in r²SCAN.", "Counted from the valence band's top, as the known error's measurements of such crystals are too, a shift tells as much of that top as of the atom's charge. Counted from the Fermi level, as most spectra are, the line would lie higher by up to that top's real distance from the conduction band. The top is r²SCAN's, whose error differs between kinds of state, so a small shift between two crystals with unlike tops may be the functional's.", "A positive shift is a higher binding energy than the reference's. The initial-state part is from the level's depth in the ground state, and the screening part is positive where the hole is screened less well than in the reference. Satellites, vibrations and surfaces are left out.", "The level's depth is from the crystal's own cell, and the screening part from two runs of the supercell with the same settings, with the hole and without. There the hole's atom is a species of its own, and the others may have softer PAW files.", "The reference was calculated at its measured structure.", "The remaining notes are on the crystal's structure and ground state.", "The gap in r²SCAN is typically 20 to 30% too narrow, by our tests."], "values": {"binding_energy_from_the_valence_band_top_eV": 1116.63, "binding_energy_shift_eV": 0.23, "initial_state_part_eV": -0.36, "screening_part_eV": 0.59, "counted_from": "the valence band's top", "reference_counted_from": "the Fermi level"}, "structure": {"cell": {"a": 5.611}, "sites": [["Ga", "4e", 0.2457, 0.2457, 0.2457], ["As", "3c", 0, 0.5, 0.5], ["P", "1a", 0, 0, 0]], "relaxed_in": "r²SCAN", "starting_structure": "an ordered model of a disordered alloy, made by putting other elements into a structure from the Materials Project or the Crystallography Open Database and relaxing it with the learned potential PET-OMat"}, "ground_state": {"method": "r²SCAN", "program": "our DFT code", "energy_above_hull_meV_per_atom": 5, "magnetic_order": "none"}, "run_times": {"this_property": ["Our DFT code, r²SCAN DFPT permittivity and Born charges with their ground state (8 atoms, 5×5×5 k-mesh, 8×8×8 k-mesh for the density and further k-points of its own for the field's response): 55 s on 4 vCPUs (AMD EPYC).", "pydefect, image-charge correction: 1 s on 4 vCPUs (Intel Xeon).", "Its runs, timed or not, include those on its reference."]}}